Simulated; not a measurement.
{"title": "PH₃(g) → PH₂* + H*, at two bonded surface atoms (bare Ga and bare Sb) on GaAs(110)", "sort": "dissociative adsorption", "process": "epitaxy on GaAs from the vapour, or its doping, pretreatment or contamination", "equation": "PH₃(g) → PH₂* + H*", "surface": "GaAs(110): unreconstructed, and the face of cleavage rather than the usual one of growth. It is clean. The site is two bonded surface atoms (Ga and Sb), which are bare. In the equation, * marks a group on the surface.", "molecules": ["phosphine"], "series": [{"series": "dissociative adsorption, as the site's atoms change (reaction: PH₃(g) → PH₂* + H*; crystal: GaAs; face: (110); cover of the other sites: none; site: two bonded surface atoms)", "what_changes": "the site's atoms", "here": "at two bonded surface atoms (bare Ga and bare Sb)"}, {"series": "dissociative adsorption, as the reaction changes (crystal: GaAs; face: (110); cover of the other sites: none; at two bonded surface atoms (bare Ga and bare Sb))", "what_changes": "the reaction", "here": "PH₃(g) → PH₂* + H*"}], "method": {"slab": "The slab has 5 atomic layers, and was built at the bulk's r²SCAN+rVV10 lattice constants. Its lowest layer is held, as is the underside's ending of H. The top's reconstruction and cover were chosen, and weren't tested against others. For this record DFT relaxed all but the 24 held atoms of the slab's 72 (Ga₃₀SbAs₂₉H₁₂), in a periodic cell of 11.98 by 11.30 Å at 90° (1.35 nm²) that is 25 Å high.", "dft": "Plane-wave PAW DFT in our DFT code, with a cutoff of 510 eV (around which the plane waves fade out), a 2×2 mesh of k-points shifted from Γ by 0.5 and 0.5 of a step, Gaussian smearing of 0.02 eV and a dipole correction. Each gas is one molecule in a box, at the same cutoff. Structures were converged on r²SCAN+rVV10's own forces, to 0.03 eV/Å unless a doubt says otherwise, by our optimiser, in which a learned potential only chooses the next point. Each energy is then a single point with a search for lower electronic states, magnetic ones included. The values in HSE06-D3(BJ), rev-vdW-DF2, RPBE and ωB97M-V are such single points on r²SCAN+rVV10's structures, and not those methods' own minima or saddles. RPBE has no dispersion term, so can put a state that dispersion binds, as it does a large adsorbed molecule, far too high.", "search": "Paths were searched with the potential PET-MAD (PET-MAD-S 1.6, learned from r²SCAN without spin), with D3(BJ) added. From 2 choices of reacting atoms it relaxed 104 poses with the bonds half made, tried to climb from 16 of them to saddles, and drove the bonds from 10 other starts, and found 11 paths, repeats included. The choices were of these sorts: PH₂ goes to the Ga atom and H to the Sb atom; PH₂ goes to the Sb atom and H to the Ga atom. 5 of the lowest paths were then tried in DFT. The record gives one that runs downhill from the gas if there is one, and otherwise the lowest, preferring those without side reactions. Each saddle has a negative curvature in DFT, and was followed down on both sides. A lower path, or another reaction altogether, may exist. Any barrier between the gas and the path's start wasn't searched for in DFT.", "zero_point_terms": "They are harmonic, from the vibrations of 10 atoms at and around the reacting bonds, with all the others held. Each is for r²SCAN+rVV10's own states, and needn't suit a method whose value is between others.", "warnings": "The optimiser's points go through the program's interface for dynamics, which can warn of a trajectory's energy whenever the search jumps to an unrelated structure. A real change of electronic state at a given structure shows against its single point, and is then listed as a doubt."}, "known_errors": ["This sort of step missed our check against measurements. Against 3 measured activation energies of hydrides' and HCl's sticking on Si(001) and Ge(001), with zero-point terms added and the lowest of our mechanisms for each, r²SCAN+rVV10 was off by 0.33 eV on average (98% of their mean size), and too low in each. On the same structures the error was 0.26 eV (77%) in HSE06-D3(BJ), 0.21 eV (62%) in rev-vdW-DF2, 0.19 eV (57%) in RPBE. An apparent activation energy of sticking is only a rough measure of the saddle's energy from the gas.", "In 94 random steps of this kind, a second search with two to four times the tries found a path more than 0.1 eV lower, or one with no barrier, in 6, where barriers averaged 1.0 eV. Six slower ones hadn't ended, and neither search can find a mechanism that wasn't among its routes.", "On our structures, mostly of non-metals, VASP's single points repeated 133 of r²SCAN+rVV10's barriers to 0.008 eV on average (1% of their mean size), and 159 reaction energies to 0.012 eV (1%). A finer k-mesh moved such values by under 0.01 eV on average (under 1%), and by 0.17 eV at most.", "Energies are electronic ones, extrapolated to no smearing, with no zero-point, thermal or entropy terms and no spin–orbit coupling. They hold for this slab and coverage, and the slab's size wasn't varied for this case."], "reacting_bonds": {"site_and_mechanism": "PH₂ goes to the Ga atom and H to the Sb atom", "bonds_to_form": ["P73–Ga5", "H74–Sb2"], "bonds_to_break": ["P73–H74"]}, "outcome": "One saddle was found on the path.", "values": [{"quantity": "barrier", "definition": "The energy of the saddle less that of the path's start.", "eV": {"r²SCAN+rVV10": 1.47, "HSE06-D3(BJ)": 1.54, "rev-vdW-DF2": 1.35, "RPBE": 1.36, "ωB97M-V": 1.75}, "agreement": "The slab's 4 methods with dispersion span 0.40 eV, or 27% of r²SCAN+rVV10's value.", "zero_point_term_to_add_eV": {"r²SCAN+rVV10": -0.12}}, {"quantity": "saddle's energy from the gas", "definition": "The energy of the saddle less that of the reactants apart. It's negative where the saddle lies below the gas's level.", "eV": {"r²SCAN+rVV10": 0.66, "HSE06-D3(BJ)": 0.6, "rev-vdW-DF2": 0.71, "RPBE": 1.2, "ωB97M-V": 0.98}, "agreement": "The slab's 4 methods with dispersion agree on the sign, and span 0.38 eV, or 58% of r²SCAN+rVV10's value. RPBE, without dispersion, has the same sign as r²SCAN+rVV10.", "zero_point_term_to_add_eV": {"r²SCAN+rVV10": -0.05}}, {"quantity": "reverse barrier", "definition": "The energy of the saddle less that of the path's end.", "eV": {"r²SCAN+rVV10": 0.58, "HSE06-D3(BJ)": 0.62, "rev-vdW-DF2": 0.54, "RPBE": 0.53, "ωB97M-V": 0.86}, "agreement": "The slab's 4 methods with dispersion span 0.32 eV, or 55% of r²SCAN+rVV10's value.", "zero_point_term_to_add_eV": {"r²SCAN+rVV10": -0.04}}, {"quantity": "adsorption energy", "definition": "The energy of the path's start less that of the reactants apart. It's negative where the gas binds, before it reacts. Only places near the reacting sites were searched.", "eV": {"r²SCAN+rVV10": -0.81, "HSE06-D3(BJ)": -0.95, "rev-vdW-DF2": -0.64, "RPBE": -0.16, "ωB97M-V": -0.77}, "agreement": "The slab's 4 methods with dispersion agree on the sign, and span 0.31 eV, or 38% of r²SCAN+rVV10's value. RPBE, without dispersion, has the same sign as r²SCAN+rVV10.", "zero_point_term_to_add_eV": {"r²SCAN+rVV10": 0.07}}, {"quantity": "reaction energy", "definition": "The energy of the path's end less that of the reactants apart. It's negative where the step releases energy. The product is the minimum in which this path ends, and may not be the lowest.", "eV": {"r²SCAN+rVV10": 0.08, "HSE06-D3(BJ)": -0.03, "rev-vdW-DF2": 0.17, "RPBE": 0.67, "ωB97M-V": 0.12}, "agreement": "The slab's 4 methods with dispersion lie on both sides of zero, and span 0.20 eV. RPBE, without dispersion, has the same sign as r²SCAN+rVV10.", "zero_point_term_to_add_eV": {"r²SCAN+rVV10": 0.0}}, {"quantity": "reaction energy to the lowest product found", "definition": "The same equation's energy, to the lowest product of a separate search over sites and conformers, which a learned potential proposed and DFT relaxed. No path to that product was calculated. This case's series take this value. Its route or site, before it relaxed: PH₂ goes to the Sb atom and H to the Ga atom. In it Sb2 is bonded to P73, Ga4, Ga14 and Ga5; Ga5 is bonded to H74, As3, As17 and Sb2; P73 is bonded to H76, H75, Sb2 and Ga10; H74 is bonded to Ga5.", "eV": {"r²SCAN+rVV10": -0.39, "HSE06-D3(BJ)": -0.52, "rev-vdW-DF2": -0.27, "RPBE": 0.27, "ωB97M-V": -0.31}, "agreement": "The slab's 4 methods with dispersion agree on the sign, and span 0.25 eV, or 64% of r²SCAN+rVV10's value. RPBE, without dispersion, has the opposite sign to r²SCAN+rVV10."}], "rate_constants": {"about": "log₁₀ of rates in s⁻¹ over one saddle at one site, by harmonic transition-state theory. Each takes its method's energies, and r²SCAN+rVV10's quantum vibrations of the atoms that the zero-point terms cover, with those under 50 cm⁻¹ raised to that. The spread is that of the methods with dispersion. It isn't the whole error, since tunnelling, other paths, anharmonic motion and the other atoms' entropy are left out. None is given where a barrier is too low for the theory, or from a molecule that the method binds by under 3kT. They haven't been checked against measurements, and aren't rates of growth or etching.", "tables": [{"of": "From the gas over the saddle. It's for a free site and an ideal gas at 1 Torr, and holds while adsorbed molecules mostly desorb again. None is given where they would mostly fill the site.", "rates": [{"celsius": 400, "log10_per_second": {"r²SCAN+rVV10": -2.2, "HSE06-D3(BJ)": -1.7, "rev-vdW-DF2": -2.6, "RPBE": -6.2, "ωB97M-V": -4.6}, "spread_in_decades": 2.9}, {"celsius": 550, "log10_per_second": {"r²SCAN+rVV10": -1.2, "HSE06-D3(BJ)": -0.8, "rev-vdW-DF2": -1.5, "RPBE": -4.5, "ωB97M-V": -3.2}, "spread_in_decades": 2.4}, {"celsius": 700, "log10_per_second": {"r²SCAN+rVV10": -0.5, "HSE06-D3(BJ)": -0.2, "rev-vdW-DF2": -0.8, "RPBE": -3.3, "ωB97M-V": -2.2}, "spread_in_decades": 2.0}]}, {"of": "From the path's start over the saddle. The molecule can desorb instead, so this doesn't rank gases by how readily they react.", "rates": [{"celsius": 400, "log10_per_second": {"r²SCAN+rVV10": 2.4, "HSE06-D3(BJ)": 1.9, "rev-vdW-DF2": 3.3, "RPBE": null, "ωB97M-V": 0.3}, "spread_in_decades": 3.0}, {"celsius": 550, "log10_per_second": {"r²SCAN+rVV10": 4.3, "HSE06-D3(BJ)": 3.9, "rev-vdW-DF2": 5.0, "RPBE": null, "ωB97M-V": 2.6}, "spread_in_decades": 2.4}, {"celsius": 700, "log10_per_second": {"r²SCAN+rVV10": 5.6, "HSE06-D3(BJ)": 5.3, "rev-vdW-DF2": 6.2, "RPBE": null, "ωB97M-V": 4.2}, "spread_in_decades": 2.0}]}, {"of": "Backwards from the path's end over the saddle.", "rates": [{"celsius": 400, "log10_per_second": {"r²SCAN+rVV10": 8.5, "HSE06-D3(BJ)": 8.2, "rev-vdW-DF2": 8.8, "RPBE": 8.8, "ωB97M-V": 6.4}, "spread_in_decades": 2.4}, {"celsius": 550, "log10_per_second": {"r²SCAN+rVV10": 9.2, "HSE06-D3(BJ)": 9.0, "rev-vdW-DF2": 9.5, "RPBE": 9.5, "ωB97M-V": 7.5}, "spread_in_decades": 2.0}, {"celsius": 700, "log10_per_second": {"r²SCAN+rVV10": 9.8, "HSE06-D3(BJ)": 9.6, "rev-vdW-DF2": 10.0, "RPBE": 10.0, "ωB97M-V": 8.3}, "spread_in_decades": 1.7}]}]}, "states": {"about": "All of these are r²SCAN+rVV10's, unless a key names another method. An atom's number is its place in the cell, and a bonded neighbour is any atom within about 1.3 times the sum of the covalent radii, which at a saddle can be a mere contact. Energies count from the surface before the step, with any arriving gas far away. An imaginary wavenumber is from DFT's curvature along a direction that the optimiser's model gave, so its size is a lower limit. Stiff vibrations are the harmonic ones above 1300 cm⁻¹, of the atoms around the reacting bonds alone. A slab's gap and edges are those of the whole thin slab at its k-points, surface states and underside included, so they aren't the material's own. Those points omit Γ, so they can overstate even the slab's gap, and serve only to compare states. Where a molecule has no bound empty level, its LUMO is a state of its box. The dipole is the whole cell's, and is positive where its positive end is on top.", "in_order": [{"state": "the surface before the step", "is": "a minimum", "bonded_neighbours_Å": {"Sb2": "Ga5 2.59, Ga4 2.59, Ga14 2.68", "Ga5": "As3 2.40, As17 2.41, Sb2 2.59"}, "bader_charges_e": {"Sb2": -0.28, "Ga5": 0.56}, "gap_eV": {"r²SCAN+rVV10": 1.73, "HSE06-D3(BJ)": 2.11}, "band_edges_from_the_vacuum_eV": {"r²SCAN+rVV10": {"highest_filled": -5.47, "lowest_empty": -3.73}, "HSE06-D3(BJ)": {"highest_filled": -5.64, "lowest_empty": -3.52}}, "dipole_e_Å": -0.11}, {"state": "the arriving gas", "is": "a molecule of PH₃", "lengths_Å": {"P73–H74": 1.42}, "stiff_vibrations_per_cm": [2395, 2403, 2405], "bonded_neighbours_Å": {"P73": "H74 1.42, H75 1.42, H76 1.42", "H74": "P73 1.42"}, "bader_charges_e": {"P73": 1.52, "H74": -0.51}, "homo_lumo_gap_eV": {"r²SCAN+rVV10": 6.77, "HSE06-D3(BJ)": 6.92}}, {"state": "the path's start", "is": "a minimum", "energy_eV": -0.81, "lengths_Å": {"P73–Ga5": 4.62, "H74–Sb2": 5.89, "P73–H74": 1.41}, "stiff_vibrations_per_cm": [2424, 2451, 2471], "bonded_neighbours_Å": {"Sb2": "Ga5 2.59, Ga4 2.59, Ga14 2.68", "Ga5": "As3 2.39, As17 2.41, Sb2 2.59", "P73": "H74 1.41, H76 1.41, H75 1.41, Ga6 2.49", "H74": "P73 1.41"}, "bader_charges_e": {"Sb2": -0.3, "Ga5": 0.55, "P73": 1.61, "H74": -0.49, "sum over the atoms from the gas": 0.14}, "gap_eV": {"r²SCAN+rVV10": 1.77, "HSE06-D3(BJ)": 2.16}, "dipole_e_Å": 0.3, "other_bonds_since_the_reactants": "Ga6–P73 formed"}, {"state": "the saddle", "is": "a saddle", "energy_eV": 0.66, "lengths_Å": {"P73–Ga5": 2.46, "H74–Sb2": 2.07, "P73–H74": 1.98}, "angles_deg": {"H74–P73–Ga5": 44, "P73–H74–Sb2": 164}, "imaginary_wavenumber_per_cm": 661, "stiff_vibrations_per_cm": [1320, 2363, 2386], "bonded_neighbours_Å": {"Sb2": "H74 2.07, Ga4 2.60, Ga14 2.67, Ga5 2.88", "Ga5": "H74 1.73, As3 2.40, As17 2.41, P73 2.46, Sb2 2.88", "P73": "H75 1.42, H76 1.42, Ga5 2.46", "H74": "Ga5 1.73, Sb2 2.07"}, "bader_charges_e": {"Sb2": -0.18, "Ga5": 0.73, "P73": 0.84, "H74": -0.2, "sum over the atoms from the gas": -0.35}, "gap_eV": {"r²SCAN+rVV10": 1.75, "HSE06-D3(BJ)": 2.13}, "dipole_e_Å": -0.05}, {"state": "the path's end", "is": "a minimum", "energy_eV": 0.08, "lengths_Å": {"P73–Ga5": 2.32, "H74–Sb2": 1.75, "P73–H74": 3.36}, "stiff_vibrations_per_cm": [1774, 2345, 2367], "bonded_neighbours_Å": {"Sb2": "H74 1.75, Ga4 2.60, Ga14 2.67, Ga5 3.32", "Ga5": "H74 1.85, P73 2.32, As3 2.40, As17 2.45, Sb2 3.32", "P73": "H75 1.42, H76 1.43, Ga5 2.32", "H74": "Sb2 1.75, Ga5 1.85"}, "bader_charges_e": {"Sb2": 0.12, "Ga5": 0.78, "P73": 0.74, "H74": -0.38, "sum over the atoms from the gas": -0.64}, "gap_eV": {"r²SCAN+rVV10": 1.8, "HSE06-D3(BJ)": 2.19}, "dipole_e_Å": -0.16, "other_bonds_since_the_reactants": "Ga5–H74 formed, and Sb2–Ga5 parted"}]}, "structures": {"about": "Positions in Å of the reacting groups and the atoms that hold them, with the vacuum along +z. The slab is periodic in its plane, so two bonded atoms may be printed a cell apart. The minima and saddles are r²SCAN+rVV10's.", "the path's start": "Sb2 3.99 1.10 15.74; As3 8.02 1.13 15.48; Ga4 1.91 2.39 14.88; Ga5 6.07 2.38 14.87; Ga6 9.97 2.50 15.01; Ga14 4.00 -0.08 13.33; As17 6.00 4.17 13.26; P73 9.84 3.79 17.13; H74 8.59 4.31 17.52; H75 10.68 4.89 17.43; H76 10.11 2.95 18.23", "the saddle": "Sb2 3.98 1.06 15.73; As3 8.02 1.07 15.50; Ga4 1.90 2.37 14.89; Ga5 6.28 2.67 15.11; Ga6 9.96 2.32 14.83; Ga14 4.01 -0.05 13.30; As17 5.98 4.17 13.25; P73 6.34 3.95 17.21; H74 5.05 2.73 16.33; H75 5.07 4.57 17.33; H76 6.07 2.90 18.13", "the path's end": "Sb2 3.90 1.06 15.71; As3 7.99 1.09 15.49; Ga4 1.81 2.36 14.86; Ga5 6.55 3.01 15.36; Ga6 9.94 2.30 14.82; Ga14 3.96 -0.09 13.30; As17 6.05 4.18 13.27; P73 6.57 4.10 17.41; H74 4.83 2.41 15.09; H75 5.42 4.91 17.16; H76 5.82 3.05 18.00"}, "run_times": ["relaxations with the learned potential PET-MAD and D3(BJ) (72 atoms): 19 s on 8 vCPUs (AMD EPYC).", "search for the step's paths with the learned potential PET-MAD and D3(BJ) (76 atoms): 1,079 s on 16 vCPUs (Intel Xeon).", "r²SCAN+rVV10 relaxation in our DFT code, with the learned potential PET-MAD choosing the steps, 6 runs (72 to 76 atoms): 55 to 147 s each on 16 vCPUs (AMD EPYC, Intel Xeon).", "r²SCAN+rVV10 single point in our DFT code, with a search for lower electronic states, 9 runs (72 to 76 atoms): 136 to 255 s each on 16 vCPUs (AMD EPYC, AMD EPYC 9755, Intel Xeon, Intel Xeon 6975P-C).", "r²SCAN+rVV10 relaxation of a molecule in our DFT code, with the learned potential PET-MAD choosing the steps, 2 runs (4 atoms): 12 to 22 s each on 8 vCPUs (AMD EPYC).", "r²SCAN+rVV10 single point of a molecule in our DFT code, with a search for lower electronic states (4 atoms): 16 s on 8 vCPUs (AMD EPYC).", "r²SCAN+rVV10 search for saddles and their ends in our DFT code, with the learned potential PET-MAD choosing the steps (76 atoms): 3,485 s on 16 vCPUs (Intel Xeon).", "search for the lowest product with the learned potential PET-MAD and D3(BJ) (76 atoms): 262 s on 16 vCPUs (AMD EPYC).", "rev-vdW-DF2 single point in our DFT code, with a search for lower electronic states, 2 runs (72 to 76 atoms): 78 to 106 s each on 16 vCPUs (AMD EPYC, Intel Xeon 6975P-C).", "RPBE single point in our DFT code, with a search for lower electronic states, 2 runs (72 to 76 atoms): 75 to 127 s each on 16 vCPUs (AMD EPYC, Intel Xeon 6975P-C).", "HSE06-D3(BJ) single point in our DFT code, with a search for lower electronic states, 2 runs (72 to 76 atoms): 21 to 28 s each on one H100.", "ωB97M-V single point in our DFT code, with a search for lower electronic states, 2 runs (72 to 76 atoms): 59 to 66 s each on one H100.", "rev-vdW-DF2 single point of a molecule in our DFT code, with a search for lower electronic states (4 atoms): 9 s on 8 vCPUs (AMD EPYC).", "RPBE single point of a molecule in our DFT code, with a search for lower electronic states (4 atoms): 6 s on 8 vCPUs (AMD EPYC).", "HSE06-D3(BJ) single point of a molecule in our DFT code, with a search for lower electronic states (4 atoms): 10 s on 8 vCPUs (AMD EPYC).", "ωB97M-V single point of a molecule in our DFT code, with a search for lower electronic states (4 atoms): 29 s on 8 vCPUs (AMD EPYC).", "rev-vdW-DF2 single points on 3 structures in our DFT code, with a search for lower electronic states (76 atoms): 953 s on 16 vCPUs (Intel Xeon).", "RPBE single points on 3 structures in our DFT code, with a search for lower electronic states (76 atoms): 292 s on 16 vCPUs (Intel Xeon).", "HSE06-D3(BJ) single points on 3 structures in our DFT code, with a search for lower electronic states (76 atoms): 63 s on one H100.", "ωB97M-V single points on 3 structures in our DFT code, with a search for lower electronic states (76 atoms): 162 s on one H100.", "r²SCAN+rVV10 force constants by finite differences in our DFT code, 4 runs (72 to 76 atoms): 586 to 1,766 s each on 16 vCPUs (AMD EPYC, Intel Xeon).", "r²SCAN+rVV10 force constants by finite differences in our DFT code (4 atoms): 36 s on 8 vCPUs (AMD EPYC)."]}